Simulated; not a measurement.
{"reaction": "Al(SiMe3)Cl2 → AlCl2 + SiMe3", "what": "Loss of SiMe3 from dichloro(trimethylsilyl)aluminium as a radical, in the gas", "ligands": {"SiMe3": "trimethylsilyl"}, "about": "Each species is calculated as one uncharged molecule in vacuum, in its lowest form found, whatever its form in a real solid, liquid or vapour. Molecules are chosen to fill series, and some have never been made.", "series": ["Loss of SiMe3 from M(SiMe3)Cl2 as a radical, in the gas", "Loss of X from AlCl2X as a radical, in the gas", "Loss of SiMe3 from Al(SiMe3)Z2 as a radical, in the gas"], "method": {"program": "The DFT code, in Gaussian basis sets, with all electrons and scalar relativity (X2C).", "structures": "Shapes, conformers and spins were searched with the learned potential OrbMol-v2. The lowest few of each spin were then relaxed in PBE0-D3(BJ), which also gave the harmonic vibrations. That used x2c-TZVPPall on C and H, and the energies' basis on other atoms.", "energies": "Single points on those structures, each with a search for lower electronic states, in x2c-TZVPPall (quadruple zeta from K on) with added diffuse functions, and with no counterpoise correction. Open shells are unrestricted, and so is a singlet where that lowers it. Each species has the spin that is lowest in ωB97M-V, which is the main method. ωB97M(2) is a double hybrid.", "CCSD(T)": "On restricted Hartree–Fock orbitals, in x2c-TZVPPall, plus MP2's change on going to x2c-QZVPPall with added diffuse functions. Hf to Hg instead have cc-pwCVTZ-PP and cc-pwCVQZ-PP, with core potentials. The valence is correlated, with any shells just under it, and the rest is frozen. It isn't extrapolated to a complete basis.", "thermal_terms": "An ideal gas at 1 bar, of rigid rotors with PBE0-D3(BJ)'s unscaled harmonic vibrations. The entropy of modes under about 100 cm⁻¹ is damped by Grimme's formula. Only one conformer counts, so entropies and free energies of floppy molecules are rough. All the methods share these terms, and the spin–orbit shift.", "charges_and_bond_orders": "Intrinsic charges and spin populations come from the DFT code's own form of intrinsic atomic orbitals, and bond orders are Wiberg–Mayer indices in similar orbitals.", "spin_orbit_coupling": "Only degenerate radicals' first-order lowering is counted, from their PBE0 orbitals, or for a free atom from the DFT code's built-in PBE atom."}, "check_against_measurements": "This reaction counts as unchecked, as the check had too few cases like it. On 36 measured main-group bond enthalpies (nearly all to H, halogens or alkyls, and none of them to Ga or In), ωB97M-V is off by a mean of 10 kJ/mol (3.1%), and passes the marks that were set beforehand.", "check_of_the_search": "Of 139 random reactions that were searched again, with 2.5 times the effort and other random starts, 0 of 263 species and 2 of 32 saddles came out over 4 kJ/mol lower. The largest fall in a barrier was 41 kJ/mol (13%). The reaction enthalpies moved by a mean of 0.1 kJ/mol (0.04%). That leaves out 1 whose repeat hadn't ended.", "products_less_reactants": {"enthalpy_at_298_K_kJ_per_mol": {"ωB97M-V": 307.3, "PBE0-D3(BJ)": 289.0, "r²SCAN-D4": 274.9, "ωB97M(2)": 300.2, "CCSD(T)": 301.0}, "agreement": "The 5 values agree on its sign. They span 32 kJ/mol, or 11% of ωB97M-V's.", "its_parts_kJ_per_mol": {"ωB97M-V electronic energy": 314.7, "spin–orbit shift": 0.0, "PBE0-D3(BJ) zero-point energy": -6.8, "heating to 298 K": -0.6}, "PBE0-D3(BJ)_entropy_at_298_K_J_per_mol_K": 162, "ωB97M-V_Gibbs_energy_at_1_bar_kJ_per_mol": {"298 K": 259, "500 K": 224, "700 K": 190}, "D3(BJ)_dispersion's_part_of_PBE0's_value_kJ_per_mol": 11.0}, "the_broken_bond_in_PBE0-D3(BJ)": {"ligand": "SiMe3", "distances_Å": {"Al–Si": 2.447}, "bond_order": 0.89, "relaxed_force_constant_N_per_m": 131, "ligand's_intrinsic_charge_e": 0.0, "ligand's_Bader_charge_e": -0.46, "electronic_energy_to_part_the_unrelaxed_fragments_kJ_per_mol": 296, "their_relaxation_afterwards_kJ_per_mol": {"the rest": -1, "the ligand": 0}}, "ceilings_on_the_rate": {"method": "A rough ceiling, as no path was searched: the equilibrium constant, times the rate at which the two products would rejoin if every collision of hard spheres 5 Å across did so, and at most kT/h. A barrier to rejoining, a change of spin or the need to line up makes the real rate lower, perhaps by powers of ten. It's the forward rate alone, in the high-pressure limit, so a small molecule at a reactor's pressure can be far slower, and a surface far faster. The rates aren't checked against measurements, and an error of 10 kJ/mol changes one 8-fold at 300 °C. The methods share their entropies, whose error can be tenfold too, and isn't in the spread.", "200 °C": {"log10_of_the_rate_per_s": {"ωB97M-V": -15.5, "PBE0-D3(BJ)": -13.5, "r²SCAN-D4": -11.9, "ωB97M(2)": -14.7, "CCSD(T)": -14.8}, "spread_across_methods_in_powers_of_ten": 3.6, "in_ωB97M-V": {"set_by": "the products' parting", "ΔH_kJ_per_mol": 305, "log10_of_the_prefactor_of_exp(−ΔH/RT)_per_s": 18.2}}, "300 °C": {"log10_of_the_rate_per_s": {"ωB97M-V": -9.6, "PBE0-D3(BJ)": -7.9, "r²SCAN-D4": -6.6, "ωB97M(2)": -8.9, "CCSD(T)": -9.0}, "spread_across_methods_in_powers_of_ten": 3.0, "in_ωB97M-V": {"set_by": "the products' parting", "ΔH_kJ_per_mol": 304, "log10_of_the_prefactor_of_exp(−ΔH/RT)_per_s": 18.1}}, "400 °C": {"log10_of_the_rate_per_s": {"ωB97M-V": -5.4, "PBE0-D3(BJ)": -4.0, "r²SCAN-D4": -2.9, "ωB97M(2)": -4.8, "CCSD(T)": -4.9}, "spread_across_methods_in_powers_of_ten": 2.5, "in_ωB97M-V": {"set_by": "the products' parting", "ΔH_kJ_per_mol": 302, "log10_of_the_prefactor_of_exp(−ΔH/RT)_per_s": 18.0}}}, "species": [{"species": "Al(SiMe3)Cl2", "name": "dichloro(trimethylsilyl)aluminium", "formula": "C3H9AlCl2Si", "spin": "singlet", "starts_relaxed": {"by the learned potential": 24, "by DFT, until clearly higher": 2}, "in_PBE0-D3(BJ)": {"bonds_to_the_centre": [{"ligand": "SiMe3", "count": 1, "distances_Å": {"Al–Si": 2.447}, "bond_order": 0.89, "relaxed_force_constant_N_per_m": 131, "ligand's_intrinsic_charge_e": 0.0}, {"ligand": "Cl", "count": 2, "distances_Å": {"Al–Cl": 2.103}, "bond_order": 0.95, "relaxed_force_constant_N_per_m": 241, "ligand's_intrinsic_charge_e": -0.37}], "angles_degrees": {"Cl–Al–Cl": [115], "Cl–Al–Si": [121, 123]}, "centre's_charge_e": {"intrinsic": 0.75, "Bader": 2.12}, "dipole_moment_D": 3.17, "highest_filled_level_eV": -7.47, "orbital_gap_eV": 5.9, "zero_point_energy_kJ_per_mol": 301.2, "entropy_at_298_K_J_per_mol_K": 465, "strongest_harmonic_infrared_bands_[cm⁻¹,km/mol]": [[522, 117], [566, 143], [860, 98], [868, 153], [1271, 51]], "atoms_Å": "Al 0.000 0.000 0.000; C 1.841 -2.360 -1.876; Si 1.076 -0.657 -2.098; C 2.403 0.592 -2.547; C -0.229 -0.734 -3.447; H 1.090 -3.098 -1.588; H 2.621 -2.356 -1.113; H 2.292 -2.688 -2.816; H 3.166 0.658 -1.770; H 1.980 1.589 -2.685; H 2.894 0.300 -3.480; H 0.225 -1.072 -4.383; H -1.027 -1.431 -3.188; H -0.679 0.244 -3.629; Cl 0.618 1.648 1.150; Cl -1.629 -1.079 0.780"}}, {"species": "AlCl2", "name": "aluminium dichloride", "formula": "AlCl2", "spin": "doublet", "⟨S²⟩_in_ωB97M-V": 0.751, "starts_relaxed": {"by the learned potential": 8, "by DFT, until clearly higher": 3}, "in_PBE0-D3(BJ)": {"bonds_to_the_centre": [{"ligand": "Cl", "count": 2, "distances_Å": {"Al–Cl": 2.101}, "bond_order": 1.0, "relaxed_force_constant_N_per_m": 241, "ligand's_intrinsic_charge_e": -0.36}], "angles_degrees": {"Cl–Al–Cl": [119]}, "centre's_charge_e": {"intrinsic": 0.72, "Bader": 1.63}, "centre's_intrinsic_spin_population": 0.83, "dipole_moment_D": 1.49, "highest_filled_level_eV": -6.72, "orbital_gap_eV": 3.38, "zero_point_energy_kJ_per_mol": 7.0, "entropy_at_298_K_J_per_mol_K": 290, "strongest_harmonic_infrared_bands_[cm⁻¹,km/mol]": [[144, 7], [456, 46], [571, 169]], "atoms_Å": "Al 0.000 0.000 0.000; Cl 0.997 0.455 -1.792; Cl 0.917 -1.303 1.369"}}, {"species": "SiMe3", "name": "trimethylsilyl radical", "formula": "C3H9Si", "smiles": "C[Si](C)C", "spin": "doublet", "⟨S²⟩_in_ωB97M-V": 0.751}], "run_times": ["search over shapes, conformers and spins, with the learned potential OrbMol-v2, 3 runs (3 to 16 atoms): 9 to 54 s each on 4 vCPUs (AMD EPYC).", "PBE0-D3(BJ) relaxations and vibrations, in the DFT code (16 atoms): 140 s on 8 vCPUs (AMD EPYC).", "single points in four functionals, with PBE0's charges and bond orders, in the DFT code (16 atoms): 77 s on 8 vCPUs (AMD EPYC).", "PBE0-D3(BJ) relaxations and vibrations, in the DFT code, 2 runs (3 to 13 atoms): 31 to 36 s each on 4 vCPUs (AMD EPYC).", "single points in four functionals, with PBE0's charges and bond orders, in the DFT code, 2 runs (3 to 13 atoms): 10 to 38 s each on 4 vCPUs (AMD EPYC).", "CCSD(T) in a triple-zeta basis, and MP2 in a quadruple-zeta one, in the DFT code, 2 runs (13 to 16 atoms): 49 to 208 s each on 16 vCPUs (AMD EPYC).", "CCSD(T) in a triple-zeta basis, and MP2 in a quadruple-zeta one, in the DFT code (3 atoms): 8 s on 4 vCPUs (AMD EPYC).", "PBE0-D3(BJ) single points of the two unrelaxed fragments, in the DFT code (3 atoms): 8 s on 4 vCPUs (AMD EPYC)."]}